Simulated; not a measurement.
{"formula": "La2HgC2", "space_group": "C2/c", "property": "electric field gradients and quadrupole couplings", "method": {"name": "r²SCAN", "program": "dft", "known_error": "These runs use's own PAW data, which differ from the ground state's."}, "notes": ["The gradients are for atoms at rest. Vzz is the tensor's principal value of largest size. A coupling is the size of eQVzz/h, for the isotope's tabulated quadrupole moment Q (Stone, IAEA, INDC(NDS)-0833, 2021).", "Spin–orbit coupling is left out, which can move the gradients at and beside Hg. In our tests it moved some heavy elements' by next to nothing, and Bi's in Bi₂Se₃ by over half.", "We haven't compared a gradient at Hg with measurement, so the known error doesn't cover it."], "caution": "Some of these results are doubtful; see the notes after them.", "structure": {"cell": {"a": 16.604, "b": 4.222, "c": 7.119, "beta": 114.87}, "sites": [["La", "8f", 0.1512, 0.1749, 0.0896], ["Hg", "4e", 0, 0.3809, 0.25], ["C", "8f", 0.2259, 0.3671, 0.5139]], "relaxed_in": "r²SCAN", "starting_structure": "a calculated one from the Alexandria database"}, "values": {"sites": {"La": {"Vzz_1e21_V_per_m2": 6.38, "asymmetry": 0.33, "isotope": "139La", "quadrupole_coupling_size_MHz": 31.8, "highest_NQR_line_MHz": 6.73}, "Hg": {"Vzz_1e21_V_per_m2": 14.6, "asymmetry": 0.02, "Vzz_axis": "towards a neighbouring C", "isotope": "201Hg", "quadrupole_coupling_size_MHz": 137, "highest_NQR_line_MHz": 68.5}, "C": {"Vzz_1e21_V_per_m2": -4.55, "asymmetry": 0.11}}}, "ground_state": {"method": "r²SCAN", "program": "dft", "energy_above_hull_meV_per_atom": 0, "magnetic_order": "none"}, "notes_on_the_results": {"notes": ["At La and C, a coarser mesh of k-points may change the gradient by up to a quarter, or by 0.04 × 10²¹ V/m² where it is small."]}, "run_times": {"this_property": ["r²SCAN single point with electric field gradients (10 atoms, 1,920 k-points): 78 s on 16 vCPUs (Intel Xeon).", "r²SCAN single point with electric field gradients on a coarser k-mesh as a check (10 atoms, 972 k-points): 79 s on 4 vCPUs (Intel Xeon).", "Together these used 26 vCPU-minutes."]}}